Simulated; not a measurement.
{"fragment": "Al(iPr-amd)I2", "formula": "AlC8H17N2I2", "abbreviations": {"iPr-amd": "N,N'-diisopropylacetamidinate, C8H17N2"}, "face": "η₂-CuAl(001)", "about": "Part of a network of reactions for the thermal atomic layer deposition of CuAl on itself. The slab was cut from the crystal at rev-vdW-DF2's lattice (a = 12.064, b = 4.085, c = 6.914 Å), and is 11.3 Å thick, with its lowest 70% of atoms held and Al and Cu outermost. That cell is monoclinic, with β = 124.9°. In rev-vdW-DF2 it had the lowest surface energy of 43 endings of 6 low-index faces that aren't polar, each in its smallest cell, at chemical potentials midway between those of the film's equilibria with its two neighbouring solids. In rev-vdW-DF2's tests of this slab with Cl, CO and an adatom, a finer k-mesh than the energies' moved an energy of adsorption by up to 0.02 eV (1.6%), a wider cell (where the site was the same) by 0.01 eV (1.1%), and more held layers by 0.05 eV (3.6%), where the percentages are of those energies' mean size. The film is taken to be this form of the crystal, though it may grow in another, or be amorphous.", "method": "Plane-wave PAW DFT. rev-vdW-DF2 made the structures and vibrations, from starts that learned potentials proposed, and r²SCAN+rVV10, optB88-vdW and RPBE are single points on those structures. optB88-vdW is close kin to rev-vdW-DF2, so their agreement shows little, and RPBE has no dispersion, so it binds large fragments too weakly. A star marks what is adsorbed. Each fragment is alone in its cell on a clean face, where a film that grows is crowded and rough. Energies are electronic, with no zero-point energy unless they say so. The slab is Al72Cu66, with its lowest 96 atoms held, in a cell of 1.48 nm² by 30 Å, with a dipole correction. Its k-mesh is 2×2 shifted for structures and 3×3 shifted for energies, which are extrapolated from a Gaussian smearing of 0.2 eV. Each energy had a search for lower electronic states. rev-vdW-DF2's also tested for a magnet, and the other methods have spin only where it found one. Free molecules and solids were relaxed in rev-vdW-DF2 too, in cells and meshes of their own, and each method has one cutoff for them and the slab. Atoms count as bonded within 1.22 times the sum of their covalent radii plus 0.1 Å, and hollows of different stacking aren't told apart. Wavenumbers are with the slab held still, so by the reduced mass the stretch of a bond to one of its atoms is too low, by up to about half where that atom is much the lighter.", "search": "The learned potential PET-MAD relaxed 112 starts, which were made by docking it at random sites. It then tried 96 changes to the lowest. Another learned potential relaxed 144 more starts. DFT relaxed 4 of the proposed structures.", "known_errors": ["Against 9 binding energies of H, O and small molecules on Ru, Rh and Ir, derived from measurements, the mean absolute error was 0.33 eV (29% of the mean size) in rev-vdW-DF2, 0.49 (43%) in r²SCAN+rVV10, 0.33 (29%) in optB88-vdW and 0.29 (25%) in RPBE. In rev-vdW-DF2, all of them were too strong. RPBE's error is mostly that of NH₃ and two alkanes, which it binds too weakly or not at all. In rev-vdW-DF2, 7 differences between them of over 0.2 eV (0.61 on average) were 25% off, and 100% had the right sign. So rev-vdW-DF2 missed our pass mark (0.2 eV and 25%, with differences under 50% off and 85% right in sign). Trends between faces are barely tested. No measured case had a halogen, a precursor or a large ligand, or was on Mo or a compound.", "In all 26 whole reactions that were checked against tabulated enthalpies (of metal halides, carbonyls and RuO₄), all four methods put the way from the gaseous precursor to the film too far uphill, by a mean 1.6 to 1.9 eV a molecule (47% to 57% of the mean size). Their spread doesn't show this error, and how it's shared among the steps is unknown.", "A random 75 early fragments were searched again, about three times as hard and from another seed. In rev-vdW-DF2 that found a state over 0.1 eV lower (3% of a mean formation energy) in 6 of them, by at most 0.8 eV. The larger ones among them had had about 50 to 65 starts on PET-MAD, where later ones have 112."], "first_starts_that_became_something_else_on_PET-MAD": {"Al(iPr-amd)I* + I*": 70, "Al(iPr-amd)* + 2 I*": 1}, "adsorption_energy_eV": {"reaction": "Al(iPr-amd)I2(g) → Al(iPr-amd)I2*", "rev-vdW-DF2": -1.99, "r²SCAN+rVV10": -2.07, "optB88-vdW": -2.16, "RPBE": 0.07, "range": "2.23 eV, 142% of their mean size (0.17 eV without RPBE)", "signs": "differ, but only by RPBE's"}, "formation_energy_eV": {"reaction": "Al(solid) + 8 CH4(g) + 2 NH3(g) + 2 HI(g) → Al(iPr-amd)I2* + 11.5 H2(g)", "rev-vdW-DF2": 1.26, "r²SCAN+rVV10": 1.9, "optB88-vdW": 0.74, "RPBE": 5.26, "range": "4.52 eV, 197% of their mean size (1.16 eV without RPBE)", "signs": "agree"}, "desorption": {"about": "Whole, by detailed balance with an ideal gas, assuming that every collision sticks with no barrier, on 15 sites a nm². It may react sooner. The adsorbate's atoms vibrate harmonically on a rigid slab, with imaginary modes and those under 50 cm⁻¹ raised to that, which understates the entropy of what is loosely bound.", "°C": [200, 300, 400], "rev-vdW-DF2_zero_point_change_on_adsorbing_eV": 0.02, "free_energy_of_adsorption_at_10_Pa_eV": {"rev-vdW-DF2": [-0.39, -0.06, 0.26], "r²SCAN+rVV10": [-0.47, -0.14, 0.18], "optB88-vdW": [-0.56, -0.23, 0.09]}, "log10_rate_constant_per_s": {"rev-vdW-DF2": [-0.5, 3.0, 5.4], "r²SCAN+rVV10": [-1.4, 2.3, 4.8], "optB88-vdW": [-2.3, 1.5, 4.2], "range": [1.8, 1.5, 1.2]}, "unbound_at_this_structure_or_too_weakly_bound_for_a_rate_in": ["RPBE"]}, "in_rev-vdW-DF2": {"bonded": "Al to 2 Al and 1 Cu; N to 1 Al; I to 1 Al (×2)", "bonds_to_the_slab_Å": {"Al1–Cu(s)": [2.31], "Al1–Al(s)": [3.15, 3.16], "N7–Al(s)": [2.02], "I29–Al(s)": [2.85], "I30–Al(s)": [2.9]}, "own_bonds_Å": {"C2–C6": 1.51, "C6–N7": 1.34, "N7–C8": 1.5, "C8–C10": 1.54, "C8–C14": 1.53, "Al1–N18": 1.92, "C6–N18": 1.35, "N18–C19": 1.49, "C19–C21": 1.53, "C19–C25": 1.53, "Al1–I29": 2.76, "Al1–I30": 2.72}, "bader_charge_e": -0.55, "bader_charges_e": {"Al1": 1.91, "C2": 0.01, "C6": 1.0, "N7": -1.34, "C8": 0.3, "C10": 0.0, "C14": 0.02, "N18": -1.37, "C19": 0.34, "C21": 0.01, "C25": 0.02, "I29": -0.74, "I30": -0.73}, "work_function_eV": {"clean": 4.1, "with_it": 3.43}, "d_band_centre_of_the_bonded_atoms_when_clean_eV": -3.42, "largest_move_of_a_slab_atom_Å": 0.42, "wavenumbers_cm-1": "25 37 45 54 58 68 71 72 84 93 113 127 136 143 160 167 191 198 212 217 236 240 260 278 302 333 372 409 419 434 469 498 539 571 686 774 840 861 900 903 914 926 928 990 1011 1024 1098 1115 1119 1132 1153 1157 1310 1317 1333 1339 1343 1349 1364 1366 1369 1384 1420 1424 1426 1434 1438 1441 1443 1447 1453 1467 1489 2877 2919 2920 2940 2947 2958 2961 2982 2990 3002 3005 3013 3014 3018 3028 3056 3099", "poses_and_their_eV_above_it_on_the_structures_mesh": [["Al to 2 Al and 1 Cu; N to 1 Al; I to 1 Al (×2)", 0.0], ["Al to 2 Al and 1 Cu; N to 1 Al; I to 1 Al (×2)", 0.06], ["Al to 2 Al and 1 Cu; N to 1 Al; I to 1 Al (×2)", 0.16]], "structure_Å": "Al1 0.00 0.00 2.17; C2 -2.28 2.48 4.62; H3 -2.40 3.56 4.43; H4 -1.60 2.34 5.46; H5 -3.26 2.10 4.91; C6 -1.79 1.79 3.37; N7 -2.62 1.48 2.37; C8 -4.10 1.46 2.58; H9 -4.48 1.20 1.58; C10 -4.75 2.81 2.92; H11 -4.23 3.64 2.42; H12 -5.79 2.80 2.55; H13 -4.80 3.03 3.99; C14 -4.57 0.32 3.48; H15 -5.67 0.28 3.45; H16 -4.26 0.42 4.52; H17 -4.19 -0.65 3.11; N18 -0.47 1.49 3.28; C19 0.49 2.28 4.09; H20 -0.03 3.19 4.43; C21 1.64 2.78 3.21; H22 2.22 1.96 2.77; H23 2.33 3.40 3.80; H24 1.25 3.41 2.39; C25 0.99 1.52 5.32; H26 1.64 2.17 5.93; H27 1.59 0.64 5.03; H28 0.16 1.17 5.94; I29 2.48 -1.02 2.81; I30 -1.45 -2.16 2.97; Cu(s) -0.10 0.10 -0.13; Al(s) -2.12 1.53 0.41; Al(s) -0.82 -2.28 0.14; Al(s) 1.93 -1.35 0.03"}, "doubts": ["Some of these results are doubtful; see the notes after them."], "notes_on_the_results": {"doubts": ["In DFT 1 of its 4 starts didn't stay whole, and the lowest of those became Al(iPr-amd)I* + I*, so this minimum may be a high and short-lived one, whose energy is no guide to how strongly the face binds it."]}, "run_times": ["a search for a fragment's poses with the learned potential PET-MAD (168 atoms): 1,613 s on 16 vCPUs (AMD EPYC).", "relaxations with a learned potential, and not DFT (168 atoms): 24 s on one shared H100.", "rev-vdW-DF2 relaxation of a slab, 5 runs (138 to 168 atoms): 83 to 1,144 s each on 16 vCPUs (AMD EPYC, Intel Xeon).", "rev-vdW-DF2 single point on a slab, with a search for lower electronic states, 2 runs (138 atoms): 58 to 892 s each on 16 vCPUs (AMD EPYC, Intel Xeon).", "r²SCAN+rVV10 single point on a slab, with a search for lower electronic states, 2 runs (138 to 168 atoms): 311 to 468 s each on 16 vCPUs (AMD EPYC).", "optB88-vdW single point on a slab, with a search for lower electronic states, 2 runs (138 to 168 atoms): 119 to 238 s each on 16 vCPUs (AMD EPYC, Intel Xeon).", "RPBE single point on a slab, with a search for lower electronic states, 2 runs (138 to 168 atoms): 166 to 278 s each on 16 vCPUs (Intel Xeon).", "a run of the DFT code that needed more memory (168 atoms): 806 s on 16 vCPUs (AMD EPYC).", "rev-vdW-DF2 single point on a slab, with a search for lower electronic states (168 atoms): 383 s on 32 vCPUs (AMD EPYC).", "rev-vdW-DF2 force constants of an adsorbate by finite differences in the DFT code, 5 runs (168 atoms): 1,127 to 1,659 s each on 16 vCPUs (AMD EPYC, Intel Xeon)."]}